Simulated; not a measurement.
{"formula": "Ag3AuZn6", "space_group": "P2_1/m", "property": "electric field gradients and quadrupole couplings", "method": {"name": "r²SCAN", "program": "dft", "known_error": "In our tests on 74 crystals, 83 quadrupole couplings of various elements lay typically 10% from the measured ones, and within 25% four times in five, though small ones can be far off."}, "notes": ["Spin–orbit coupling is left out, which can move the gradients at and beside Au. In our tests it moved some heavy elements' by next to nothing, and Bi's in Bi₂Se₃ by over half."], "caution": "Some of these results are doubtful; see the notes after them.", "structure": {"cell": {"a": 7.477, "b": 4.482, "c": 9.751, "beta": 110.31}, "sites": [["Ag", "2e", 0.0944, 0.25, 0.2268], ["Ag", "2e", 0.2988, 0.25, 0.0241], ["Ag", "2e", 0.6778, 0.25, 0.63], ["Au", "2e", 0.8847, 0.25, 0.4264], ["Zn", "2e", 0.0924, 0.25, 0.7283], ["Zn", "2e", 0.292, 0.25, 0.5305], ["Zn", "2e", 0.4993, 0.25, 0.3238], ["Zn", "2e", 0.4998, 0.25, 0.834], ["Zn", "2e", 0.6956, 0.25, 0.1348], ["Zn", "2e", 0.8964, 0.25, 0.9331]], "relaxed_in": "r²SCAN", "starting_structure": "a calculated one from the Alexandria database"}, "values": {"sites": null}, "ground_state": {"method": "r²SCAN", "program": "dft", "energy_above_hull_meV_per_atom": 34, "magnetic_order": "none"}, "notes_on_the_results": {"notes": ["The gradients are for atoms at rest. Vzz is the tensor's principal value of largest size, in 10²¹ V/m², and η its asymmetry. C_Q is the size of eQVzz/h, for ¹⁹⁷Au, which has spin 3/2 and Q = +547 mb (Stone, IAEA, INDC(NDS)-0833, 2021). A site's number counts its element's sites in the structure's order. None is given as a value, since a gradient at Au didn't settle.", "The gradient at Au didn't settle, since its Vzz of about −1.85 changes by 0.78 on a coarser mesh of k-points.", "Vzz at other sites: Ag1 −1.72 (with η = 1.00, so of unsure sign), Ag2 −1.24, Ag3 −2.13, Zn1 +1.72, Zn2 +1.93, Zn3 −0.66, Zn4 +1.39, Zn5 −0.78, Zn6 +0.93.", "At another element's site that isn't called unsure, a coarser mesh of k-points may change the gradient by up to a quarter, or by 0.04 × 10²¹ V/m² where it is small."]}, "run_times": {"this_property": ["r²SCAN single point with electric field gradients, 2 runs (20 atoms, 800 eV cutoff): 2.4 min (280 k-points) and 5.1 min (630 k-points) on 16 vCPUs (Intel Xeon)."]}}